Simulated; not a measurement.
{"formula": "SbAsTe3", "space_group": "C2/m", "property": "effective masses", "method": {"name": "r²SCAN+rVV10 without spin–orbit coupling or phonons, as the bare bands' conductivity masses, averaged over each edge's carriers at 300 K", "program": "The DFT code and BoltzTraP2 26.3.1", "known_error": "In our tests against HSE06 with spin–orbit coupling, r²SCAN's mean masses were 8% off for the electrons of 12 semiconductors and 13% off for the holes of nine, which were mostly too light."}, "notes": ["A carrier's mass is the harmonic mean over directions.", "The distance to the next band is the least at one k-point, among the states within 0.1 eV of the edge.", "Spin–orbit coupling on its heavy atoms can change the masses markedly.", "Coordinates of k are in the reciprocal axes of the conventional cell.", "The remaining notes are on the crystal's structure and ground state.", "The ground state's two gaps alone don't show whether spin–orbit coupling has inverted the bands.", "Without spin–orbit coupling, a narrow gap in r²SCAN+rVV10 of a compound of Sb, Te, Hg or Tl can be too wide as well as too narrow.", "With spin–orbit coupling a gap in r²SCAN+rVV10 is usually too narrow, unless the bands are inverted, so it needn't be nearer the real one than the gap without."], "caution": "Some of these results are doubtful; see the notes after them.", "values": {"electron_mass_mₑ": 0.21, "electron_masses_by_direction_mₑ": {"at 40° from a": 0.081, "along b": 0.75, "at 40° from the normal to the ab plane": 1.3}, "electron_density_of_states_mass_mₑ": 0.61, "effective_density_of_conduction_states_at_300_K_per_cm3": 1.2e+19, "conduction_bottom_at": "zone-boundary point k = (1, 0, 0)", "distance_to_the_next_conduction_band_eV": 0.11, "hole_mass_mₑ": 0.22, "hole_masses_by_direction_mₑ": {"at 11° from the normal to the ab plane": 0.13, "along b": 0.22, "at 11° from a": 0.61}, "hole_density_of_states_mass_mₑ": 0.39, "effective_density_of_valence_states_at_300_K_per_cm3": 6.2e+18, "valence_top_at": "near k = (0.4, 0, −0.44)", "distance_to_the_next_valence_band_eV": 0.37}, "structure": {"cell": {"a": 14.746, "b": 4.151, "c": 10.344, "beta": 96.66}, "sites": [["Sb", "4i", 0.1984, 0, 0.1413], ["As", "4i", 0.3795, 0, 0.5556], ["Te", "4i", 0.0323, 0, 0.3021], ["Te", "4i", 0.2201, 0, 0.6518], ["Te", "4i", 0.381, 0, 0.0456]], "relaxed_in": "r²SCAN+rVV10", "starting_structure": "a calculated one, made by putting other elements into a structure from the Materials Project or the Crystallography Open Database and relaxing it with the learned potential PET-OMat"}, "ground_state": {"method": "r²SCAN+rVV10", "program": "dft", "energy_above_hull_meV_per_atom": 16, "magnetic_order": "none"}, "notes_on_the_results": {"notes": ["Spin–orbit coupling may invert these bands, which would make these masses false.", "The remaining notes are on the crystal's structure and ground state.", "Another structure of this formula, one from Alexandria in space group Pnma, lies 6 meV per atom below the crystal."]}, "run_times": {"this_property": ["r²SCAN+rVV10 single point with band energies, 6 runs (10 atoms, 96 k-points): from 8 s (bands at 56 k-points) to 27 s (bands at 320 k-points) on 16 vCPUs (AMD EPYC), summing to 1.9 min.", "r²SCAN+rVV10 single point with band energies (10 atoms, 96 k-points, bands at 1 k-point): 11 s on 4 vCPUs (AMD EPYC).", "BoltzTraP2, band interpolation and Boltzmann transport (10 atoms, 5 bands, 773 irreducible k-points): 25 s on 4 vCPUs (AMD EPYC).", "Together these used 33 vCPU-minutes."]}}